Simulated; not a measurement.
{"formula": "NiGeAsO6", "space_group": "P-31c", "property": "magnetic ground state among collinear orders", "method": {"name": "r²SCAN+U (U = 2.4 eV on Ni)", "program": "dft", "known_error": "On oxides and halides with a U in our tests, it told rightly whether a magnet has a net moment or is an antiferromagnet in 158 of 184, missed measured ordered moments by 0.3 μB on average, and gave an order to 10 of 11 that really have none. Its competing phases and elements may have used any of our builds. Put on one zero, their energies agreed within 0.13 meV per atom in nine of ten, but about one magnetic run in fifty ended in another state."}, "notes": ["The moments are spins alone, and a site's is that within a sphere whose radius is about 0.4 of its atom's shortest bond."], "caution": "Some of these results are doubtful; see the notes after them.", "structure": {"cell": {"a": 4.842, "c": 8.59}, "sites": [["Ni", "2b", 0, 0, 0], ["Ge", "2c", "1/3", "2/3", 0.25], ["As", "2d", "2/3", "1/3", 0.25], ["O", "12i", 0.0086, 0.3585, 0.6338]], "relaxed_in": "r²SCAN+U (U = 2.4 eV on Ni)", "starting_structure": "a calculated one from the Alexandria database"}, "values": {"magnetic_order": "ferromagnetic", "kind_of_order_is_decided_in_this_method": true, "net_moment_μB_per_formula_unit": 3.0, "magnetisation_T": 0.4, "site_moments_μB": {"Ni": 1.82, "O": 0.18}, "spin_polarisation_at_fermi_level_percent": -100, "whole_band_gap_of_the_insulating_spin_eV": 3.85, "list_of_orders": [{"order": "parallel spins", "energy_meV_per_magnetic_atom": 0}, {"order": "spins opposed in none of the Ni–Ni pairs at 4.29 Å and 1/3 at 4.84 Å", "energy_meV_per_magnetic_atom": 24}, {"order": "spins opposed in half of the Ni–Ni pairs at 4.29 Å and 2/3 at 4.84 Å", "energy_meV_per_magnetic_atom": 35}, {"order": "spins opposed in none of the Ni–Ni pairs at 4.29 Å and 2/3 at 4.84 Å", "energy_meV_per_magnetic_atom": 45}, {"order": "spins opposed in all of the Ni–Ni pairs at 4.29 Å and 2/3 at 4.84 Å", "energy_meV_per_magnetic_atom": 87}]}, "ground_state": {"method": "r²SCAN+U", "program": "dft", "energy_above_hull_meV_per_atom": 121}, "notes_on_the_results": {"notes": ["By their coarse meshes of k-points, the list's energies can be several meV off.", "The polarisation is averaged over about 0.1 eV, and is negative since it favours the minority spin.", "This is the lowest state found from 13 collinear starts. The list's distances and energies, per Ni, are from rougher runs with fewer k-points, on the structure relaxed from parallel spins. With the two compared states relaxed and with the full k-points, the best other state of short period (spins opposed in none of the pairs at 4.29 Å and 2/3 at 4.84 Å) lies 17.2 meV per Ni higher. An order that turns over less often, as with two layers up and two down, or unevenly, as with one spin in four, lies closer to parallel spins, at +12.4 meV per Ni with the full k-points, but isn't counted as the best other state. The list leaves out further states, from +62 up.", "The best other state, which lay at +45 meV per Ni in the rougher runs, has relaxed into a structure that differs from the ground state's by a strain of up to 1.8% and shifts of up to 0.04 Å. A start with parallel spins that is relaxed from there reaches no clearly lower form.", "The Ni ions lie on a symmetry axis and, by a rough count from the net moment, may have their d level partly filled. Uniform strains that split it led to no clearly lower state, but no run started from a Jahn–Teller distortion that alternates from ion to ion. So r²SCAN+U could have missed a gap that needs such a distortion, or an order of the orbitals or charges.", "The electrons with a U may settle in several states, and this is the lowest that a search found in this cell.", "It is a half-metal, with its gap in the majority spin.", "The crystal comes out as a metal with its U, which suits insulators: a U favours moments, and an order of charges or orbitals that would open a gap can be missed."]}}